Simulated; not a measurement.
{"formula": "CdC2O4·3H2O", "space_group": "P-1", "property": "spin–orbit splittings at the band edges", "method": {"name": "r²SCAN with spin–orbit coupling", "program": "dft", "known_error": "In our tests on 11 semiconductors with no atom heavier than tellurium, r²SCAN's split-off energies were typically 5% under the measured ones (in Carrier and Wei, arXiv:cond-mat/0403409), while its gaps are usually too narrow, and its spin splittings have had only one test against measurement (Sakano et al., arXiv:1205.3005)."}, "notes": ["The bands, and so the gap, were made self-consistent with spin–orbit coupling, with no atom moved.", "The crystal has an inversion, which with time reversal keeps every level twofold, so no band's spins are split.", "Coordinates of k are in the reciprocal axes of the conventional cell.", "The remaining notes are on the crystal's structure and ground state.", "The gap in r²SCAN+rVV10 is typically 20 to 30% too narrow, by our tests."], "values": {"r²SCAN_gap_without_the_coupling_eV": 4.06, "r²SCAN_gap_with_the_coupling_eV": 4.06, "valence_top_at": "near k = (−0.16, 0.2, 0.4)", "conduction_bottom_at": "near k = (0.13, 0.42, 0.25)", "valence_spin_splitting_meV": 0, "valence_spin_splitting_coefficient_α_eV_Å": 0, "conduction_spin_splitting_meV": 0, "conduction_spin_splitting_coefficient_α_eV_Å": 0}, "structure": {"cell": {"a": 5.98, "b": 6.501, "c": 8.352, "alpha": 74.54, "beta": 73.57, "gamma": 80.73}, "sites": [["Cd", "2i", 0.0497, 0.2978, 0.2049], ["H", "2i", 0.0379, 0.8887, 0.1444], ["H", "2i", 0.2404, 0.0094, 0.5678], ["H", "2i", 0.2815, 0.9023, 0.1683], ["H", "2i", 0.388, 0.7619, 0.4148], ["H", "2i", 0.3968, 0.8386, 0.6808], ["H", "2i", 0.3986, 0.3041, 0.7219], ["C", "2i", 0.0593, 0.3961, 0.5486], ["C", "2i", 0.4325, 0.584, 0.9414], ["O", "2i", 0.0875, 0.3937, 0.6928], ["O", "2i", 0.1183, 0.2424, 0.4771], ["O", "2i", 0.1581, 0.9867, 0.1135], ["O", "2i", 0.2214, 0.5566, 0.9622], ["O", "2i", 0.2867, 0.8552, 0.6087], ["O", "2i", 0.4318, 0.7231, 0.3035], ["O", "2i", 0.459, 0.2673, 0.164]], "relaxed_in": "r²SCAN+rVV10", "starting_structure": "a measured one from the Crystallography Open Database"}, "ground_state": {"method": "r²SCAN+rVV10", "program": "dft", "energy_above_hull_meV_per_atom": 37, "magnetic_order": "none"}, "notes_on_the_results": {"notes": ["Without the coupling, neither edge is a threefold level that lies clear of the other bands, so no split-off energy is given.", "The remaining notes are on the crystal's structure and ground state.", "Its volume ends 5% smaller than in the measured structure from which it began. The calculation leaves out thermal and zero-point expansion.", "The crystal's relaxation began in space group P1 with 32 atoms in the primitive cell, and ended within 0.03 Å of the higher symmetry of space group P-1."]}, "run_times": {"this_property": ["r²SCAN single point, 2 runs (32 atoms): 6 s (40 k-points) and 21 s (140 k-points) on 16 vCPUs (AMD EPYC).", "r²SCAN single point with band energies, 3 runs (32 atoms, 40 k-points): from 9 s (bands at 15 k-points) to 16 s (bands at 145 k-points) on 16 vCPUs (AMD EPYC), summing to 36 s.", "r²SCAN+SOC single point with band energies (32 atoms, 40 k-points, with a search for the band edges over many further k-points): 35 s on 16 vCPUs (AMD EPYC).", "Together these used 26 vCPU-minutes."]}}